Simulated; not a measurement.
{"formula": "LaGdCu2O2Se2", "space_group": "P4mm", "property": "effective masses", "method": {"name": "r²SCAN without spin–orbit coupling or phonons, as the bare bands' conductivity masses, averaged over each edge's carriers at 300 K", "program": "The DFT code and BoltzTraP2 26.3.1", "known_error": "We have no test on magnets, whose masses depend strongly on the functional."}, "notes": ["A carrier's mass is the harmonic mean over directions.", "The distance to the next band is the least at one k-point, among the states within 0.1 eV of the edge.", "Spin–orbit coupling on its heavy atoms can change the masses markedly.", "The moments are held in their order, which a real crystal may have lost at 300 K. Another order, even of nearly the same energy, can halve or double a heavy mass.", "The remaining notes are on the crystal's structure and ground state.", "r²SCAN binds monovalent Cu in oxides too weakly against divalent Cu and the metal, by about 0.1 eV for each Cu atom in our test against measurement. So it makes Cu₂O unstable against CuO and Cu, though the real one is stable.", "The gap in r²SCAN is typically 20 to 30% too narrow, by our tests.", "r²SCAN can choose the wrong magnetic order, or give one to a crystal that really has none."], "values": {"electron_mass_mₑ": 0.37, "electron_masses_by_direction_mₑ": {"in the ab plane": 0.32, "along c": 0.54}, "electron_density_of_states_mass_mₑ": 0.35, "effective_density_of_conduction_states_at_300_K_per_cm3": 5.2e+18, "distance_to_the_next_conduction_band_of_its_spin_eV": 0.12, "hole_mass_mₑ": 0.87, "hole_masses_by_direction_mₑ": {"in the ab plane": 0.64, "along c": 3.1}, "hole_density_of_states_mass_mₑ": 2.1, "effective_density_of_valence_states_at_300_K_per_cm3": 7.6e+19, "distance_to_the_next_valence_band_of_its_spin_eV": 0.0}, "structure": {"cell": {"a": 3.984, "c": 8.78}, "sites": [["La", "1a", 0, 0, 0], ["Gd", "1b", 0.5, 0.5, 0.2726], ["Cu", "2c", 0.5, 0, 0.6335], ["O", "2c", 0.5, 0, 0.1459], ["Se", "1a", 0, 0, 0.4628], ["Se", "1b", 0.5, 0.5, 0.8076]], "relaxed_in": "r²SCAN", "starting_structure": "a calculated one from the Open Quantum Materials Database"}, "ground_state": {"method": "r²SCAN", "program": "dft", "energy_above_hull_meV_per_atom": 7, "magnetic_order": "antiferromagnetic"}, "notes_on_the_results": {"notes": ["Two bands of one spin meet at the valence top, to within 5 meV.", "The magnetic cell is twice as large as the crystal's primitive cell. That folds the bands, so the next band can be the same one, brought from another wavevector."]}, "run_times": {"this_property": ["r²SCAN single point with band energies, 6 runs (16 atoms, 150 k-points, spin-polarised): from 34 s (bands at 122 k-points) to 8.3 min (bands at 222 k-points) on 16 vCPUs, summing to 16 min.", "r²SCAN single point with band energies (16 atoms, 150 k-points, bands at 1 k-point, spin-polarised): 70 s on 4 vCPUs (Intel Xeon).", "BoltzTraP2, band interpolation and Boltzmann transport (16 atoms, 10 bands, 536 irreducible k-points): 11 s on 4 vCPUs (AMD EPYC).", "Together these used 4.4 vCPU-hours."]}}